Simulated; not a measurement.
{"material": "amorphous Zr₀.₇Si₀.₃O₂ on monolayer WSe₂", "family": "amorphous insulators on monolayer channels", "design": {"channel": "WSe2", "host": "Zr", "guest": "Si", "share": 0.3, "nitrogen": 0}, "what": "one periodic stack of amorphous Zr₀.₇Si₀.₃O₂ and monolayer WSe₂, with two interfaces", "formula": "W12Zr28H8O84Se24Si12", "method": "A stack is periodic, with one perfect trigonal prismatic sheet of 12 formula units between the two faces of a film of the insulator. The film was melted and quenched alone by the learned potential PET-MAD, with every mass set to 25 u, and four hydrogens on each face, which extra anions balance (two H₂O in an oxide). Restraints kept it within 21 Å, the anions apart, and each hydrogen on an anion near its face. That potential, with D3's dispersion, laid the sheet on the film and set the stack's height. Then r²SCAN+rVV10 relaxed its atoms for up to about eight steps at Γ, and r²SCAN at one other k-point lined up the sheet and the film's middle by the potentials at their atoms. The insulator's edges are medians over 6 cells of the glass alone, which PET-MAD quenched and r²SCAN relaxed. They are from PBE0 with 1/ε∞ of exact exchange, in one snapshot of PET-MAD's zero-point and 300 K vibrations. The sheet is cut from the 2H crystal, as r²SCAN+rVV10 relaxes that. Its edges are the free sheet's in HSE06, each moved as spin–orbit coupling moves r²SCAN's. The code is our DFT code, but for the crystal, the spin–orbit shifts and the glass's ε∞, which are VASP's.", "check_against_measurements": {"summary": "This method failed its check, against 20 barriers for holes by photoemission on MoS₂ and WS₂ of one or more layers. A change of insulator was 1.31 eV off (root mean square), where 0.5 was allowed and predicting no change gives 1.28. The values were 1.0 eV off, and the worst, one each of TiO₂ and ZnO, 2.5 eV. Three changes of channel on silica were 0.95 eV off, against 0.57. Six conduction edges by internal photoemission were from 0.4 eV too low to 1.4 eV too high. These figures are from before hydrogen was tethered to the anions in the melt. The channel's gap, which the barrier for electrons subtracts, is unchecked, as are the density, the permittivity and the bonds.", "properties": {}}, "caveats": ["The barriers rest on the dipoles of the film's faces, which the potential and the assumed amount of hydrogen set, and the standard errors leave that out. The potential feels no long-range field, and nothing keeps a film unpolarised. So a stack's barriers are for the film's middle, between faces whose own can differ by 2 eV. An insulator that is grown on a sheet may meet it quite differently, and its screening of the sheet's gap isn't included.", "A stack has a gap if r²SCAN gives it over 0.3 eV at its one k-point. The others are averaged in, and the mean is unsound if they are the majority.", "By our own rule, a cell is partly crystallised if its cations' strongest Bragg peak is over half a perfect crystal's. Glassy ones have 0.15 to 0.4 of it, and some lie between.", "The hybrid's gaps of these glasses can miss those of real films by about 2 eV either way. Silica's is 9.9 eV against a measured 8.9 (Afanas'ev and Stesmans, 2000).", "The quick quench leaves defects in some films, such as molecules of water, or silicon with under four anions."], "this_stack": {"electron_barrier_ev": 1.041, "hole_barrier_ev": 3.42, "r2scan_gap_at_one_k_point_ev": 2.275}, "mean_of_all_stacks": {"electron_barrier_ev": 1.121, "hole_barrier_ev": 3.341, "percent_with_a_gap": 100.0}, "partly_crystallised": false, "strongest_bragg_peak_of_the_cations": 0.306, "closest_pair_across_without_hydrogen": {"atoms": "Se–O", "angstrom": 2.83}, "hydrogens_on_no_anion": 0, "oxygens_with_two_or_more_hydrogens": 0, "silicons_with_under_four_anions": 0, "quench_ps": 14.4, "structure_from_learned_potential": {"lattice_angstrom": [[11.424, 0.0, 0.0], [-5.712, 9.894, 0.0], [0.0, 0.0, 25.123]], "sites_fractional": [["W", 0.1618, 0.6685, 0.0649], ["Se", 0.8283, 0.3346, 0.9986], ["Se", 0.8277, 0.3347, 0.1306], ["W", 0.329, 0.0016, 0.0663], ["Se", 0.9951, 0.6688, 0.9984], ["Se", 0.9946, 0.6683, 0.131], ["W", 0.1616, 0.1675, 0.0662], ["Se", 0.8297, 0.8345, 0.9979], ["Se", 0.8269, 0.8343, 0.1297], ["W", 0.3283, 0.502, 0.0652], ["Se", 0.997, 0.1687, 0.9987], ["Se", 0.9926, 0.1667, 0.1309], ["W", 0.4929, 0.8331, 0.0639], ["Se", 0.1619, 0.5016, 0.9988], ["Se", 0.1612, 0.5015, 0.1311], ["W", 0.4949, 0.3338, 0.0659], ["Se", 0.1649, 0.0037, 0.0007], ["Se", 0.1609, 0.0006, 0.1323], ["W", 0.6607, 0.667, 0.0638], ["Se", 0.3277, 0.3333, 0.0003], ["Se", 0.3284, 0.3356, 0.1319], ["W", 0.8283, 0.0012, 0.0637], ["Se", 0.4937, 0.6666, 0.9979], ["Se", 0.4958, 0.6687, 0.1306], ["W", 0.661, 0.168, 0.0646], ["Se", 0.327, 0.8356, 0.9987], ["Se", 0.3283, 0.8334, 0.1316], ["W", 0.8279, 0.5013, 0.0647], ["Se", 0.4941, 0.1676, 0.9991], ["Se", 0.4964, 0.168, 0.1321], ["W", 0.9962, 0.8357, 0.0651], ["Se", 0.6595, 0.4982, 0.999], ["Se", 0.662, 0.5026, 0.1309], ["W", 0.9949, 0.3348, 0.0649], ["Se", 0.6608, 0.0013, 0.9979], ["Se", 0.6599, 0.9989, 0.129], ["O", 0.9366, 0.0615, 0.4884], ["Si", 0.9416, 0.7304, 0.2688], ["Zr", 0.6564, 0.7539, 0.3548], ["O", 0.1972, 0.9617, 0.4169], ["O", 0.8107, 0.5736, 0.2536], ["Zr", 0.3449, 0.1225, 0.3489], ["O", 0.9569, 0.3008, 0.7626], ["O", 0.5279, 0.82, 0.3666], ["O", 0.9829, 0.0039, 0.3909], ["O", 0.666, 0.5673, 0.5911], ["Zr", 0.9951, 0.8911, 0.4527], ["O", 0.4024, 0.5547, 0.7749], ["O", 0.4465, 0.0691, 0.6328], ["O", 0.0577, 0.0623, 0.6344], ["O", 0.5862, 0.4411, 0.792], ["O", 0.3534, 0.9329, 0.3336], ["O", 0.9489, 0.6928, 0.5955], ["O", 0.4965, 0.1566, 0.5359], ["Zr", 0.7446, 0.895, 0.7775], ["O", 0.0797, 0.7287, 0.2761], ["O", 0.1037, 0.3082, 0.5979], ["O", 0.8692, 0.0803, 0.583], ["Zr", 0.0726, 0.1396, 0.5572], ["O", 0.1672, 0.0099, 0.3141], ["Zr", 0.9721, 0.9762, 0.3043], ["O", 0.5671, 0.9722, 0.5652], ["Zr", 0.9401, 0.718, 0.7397], ["O", 0.3642, 0.4683, 0.4344], ["O", 0.3331, 0.8787, 0.5057], ["Si", 0.3793, 0.3379, 0.4228], ["O", 0.9729, 0.1531, 0.2976], ["Zr", 0.7365, 0.0186, 0.5103], ["Si", 0.8515, 0.1863, 0.2915], ["O", 0.7995, 0.8072, 0.6154], ["O", 0.0397, 0.7879, 0.8157], ["O", 0.2215, 0.4913, 0.6969], ["Si", 0.1558, 0.9382, 0.8419], ["O", 0.0961, 0.8919, 0.7101], ["O", 0.4334, 0.4858, 0.6786], ["O", 0.8517, 0.9497, 0.8537], ["O", 0.4702, 0.6766, 0.6102], ["Zr", 0.0505, 0.4922, 0.7395], ["O", 0.1609, 0.0541, 0.8035], ["O", 0.7142, 0.6385, 0.8893], ["O", 0.9724, 0.4351, 0.6604], ["O", 0.9419, 0.4556, 0.5628], ["Zr", 0.2919, 0.4755, 0.6161], ["O", 0.24, 0.2243, 0.3933], ["O", 0.9845, 0.2957, 0.3915], ["Si", 0.6845, 0.7107, 0.4855], ["O", 0.5929, 0.5791, 0.3189], ["O", 0.1523, 0.3168, 0.49], ["Si", 0.425, 0.201, 0.65], ["O", 0.8934, 0.5295, 0.7603], ["Si", 0.5562, 0.1046, 0.5834], ["O", 0.9198, 0.7682, 0.3307], ["O", 0.734, 0.0599, 0.7763], ["Si", 0.323, 0.4502, 0.7277], ["O", 0.9148, 0.452, 0.4581], ["O", 0.309, 0.1046, 0.6927], ["O", 0.37, 0.8463, 0.7356], ["O", 0.6327, 0.8072, 0.512], ["O", 0.4565, 0.091, 0.4115], ["Zr", 0.1396, 0.0913, 0.729], ["O", 0.7563, 0.6123, 0.6984], ["Zr", 0.3349, 0.0422, 0.4802], ["O", 0.396, 0.2698, 0.4775], ["O", 0.9321, 0.9994, 0.7325], ["Zr", 0.9438, 0.4489, 0.3817], ["Zr", 0.1131, 0.793, 0.3586], ["O", 0.9254, 0.357, 0.2931], ["O", 0.8355, 0.1497, 0.6794], ["O", 0.1079, 0.6187, 0.368], ["Zr", 0.5648, 0.0052, 0.3767], ["Zr", 0.619, 0.4215, 0.3188], ["Zr", 0.3771, 0.7635, 0.5525], ["O", 0.8022, 0.7443, 0.7905], ["O", 0.833, 0.7535, 0.5175], ["O", 0.3805, 0.7925, 0.8681], ["Si", 0.2956, 0.4687, 0.4916], ["O", 0.1443, 0.0268, 0.5125], ["Zr", 0.0648, 0.6142, 0.6164], ["Zr", 0.8845, 0.7887, 0.8654], ["O", 0.7082, 0.4003, 0.5206], ["Zr", 0.2702, 0.8913, 0.6837], ["O", 0.5754, 0.7641, 0.8162], ["Zr", 0.5629, 0.5728, 0.8342], ["O", 0.7681, 0.8918, 0.3063], ["O", 0.8175, 0.2318, 0.5206], ["O", 0.416, 0.4774, 0.883], ["O", 0.7507, 0.7734, 0.4277], ["O", 0.3652, 0.4451, 0.5452], ["O", 0.6804, 0.83, 0.6992], ["O", 0.4817, 0.2322, 0.2937], ["O", 0.2414, 0.2921, 0.7384], ["Zr", 0.8909, 0.2768, 0.6071], ["O", 0.6951, 0.2191, 0.609], ["O", 0.2571, 0.806, 0.6127], ["Zr", 0.532, 0.3832, 0.5379], ["O", 0.4894, 0.3463, 0.3819], ["Si", 0.8083, 0.1939, 0.74], ["O", 0.592, 0.5512, 0.4884], ["O", 0.9895, 0.7353, 0.425], ["O", 0.773, 0.4335, 0.3545], ["Zr", 0.3749, 0.726, 0.7934], ["O", 0.7911, 0.1479, 0.2309], ["O", 0.6682, 0.0335, 0.4426], ["Si", 0.8177, 0.6975, 0.579], ["Zr", 0.6119, 0.6589, 0.6543], ["Si", 0.8392, 0.3855, 0.5117], ["O", 0.0949, 0.6808, 0.6952], ["O", 0.0694, 0.9221, 0.8957], ["O", 0.7143, 0.2601, 0.7378], ["O", 0.184, 0.5948, 0.7951], ["O", 0.7242, 0.1288, 0.332], ["O", 0.948, 0.8562, 0.2371], ["O", 0.306, 0.9658, 0.8488], ["Zr", 0.6855, 0.4172, 0.7339], ["Zr", 0.0525, 0.1932, 0.423], ["O", 0.3859, 0.2652, 0.6005], ["O", 0.554, 0.323, 0.6768], ["Zr", 0.8624, 0.9874, 0.656], ["O", 0.3154, 0.6179, 0.4961], ["O", 0.2146, 0.5825, 0.5877], ["H", 0.8494, 0.519, 0.2427], ["H", 0.7401, 0.0521, 0.2244], ["H", 0.3421, 0.9027, 0.297], ["H", 0.0131, 0.3995, 0.2764], ["H", 0.3629, 0.4161, 0.9107], ["H", 0.9213, 0.0394, 0.8632], ["H", 0.4666, 0.8312, 0.8858], ["H", 0.3283, 0.8985, 0.863]]}, "structure_after_r2scan": {"lattice_angstrom": [[11.424, 0.0, 0.0], [-5.712, 9.894, 0.0], [0.0, 0.0, 25.123]], "sites_fractional": [["W", 0.1537, 0.6647, 0.0655], ["Se", 0.8209, 0.3316, 0.9989], ["Se", 0.8209, 0.3328, 0.1319], ["W", 0.322, 0.9988, 0.0671], ["Se", 0.9873, 0.6657, 0.9988], ["Se", 0.9872, 0.6651, 0.1318], ["W", 0.1535, 0.1644, 0.0669], ["Se", 0.8227, 0.8316, 0.9981], ["Se", 0.819, 0.8308, 0.1308], ["W", 0.321, 0.4988, 0.0655], ["Se", 0.9893, 0.1655, 0.9989], ["Se", 0.9853, 0.1634, 0.1323], ["W", 0.4858, 0.8294, 0.0646], ["Se", 0.154, 0.4982, 0.999], ["Se", 0.1539, 0.4981, 0.132], ["W", 0.4876, 0.3304, 0.0664], ["Se", 0.1578, 0.0011, 0.0012], ["Se", 0.1539, 0.9977, 0.1335], ["W", 0.6534, 0.6641, 0.0642], ["Se", 0.3201, 0.3297, 0.0005], ["Se", 0.3211, 0.3325, 0.1327], ["W", 0.8212, 0.9981, 0.0645], ["Se", 0.4865, 0.6639, 0.9978], ["Se", 0.4884, 0.665, 0.1315], ["W", 0.6541, 0.1654, 0.0655], ["Se", 0.3192, 0.8326, 0.9992], ["Se", 0.3209, 0.8297, 0.1324], ["W", 0.8203, 0.4984, 0.0652], ["Se", 0.4867, 0.1641, 0.9995], ["Se", 0.4893, 0.1653, 0.1333], ["W", 0.9886, 0.8327, 0.0658], ["Se", 0.6519, 0.4949, 0.9989], ["Se", 0.6541, 0.4992, 0.1318], ["W", 0.9873, 0.3313, 0.0656], ["Se", 0.6533, 0.9983, 0.9985], ["Se", 0.6523, 0.9952, 0.13], ["O", 0.9417, 0.0631, 0.4888], ["Si", 0.9417, 0.7305, 0.2693], ["Zr", 0.6638, 0.7562, 0.3543], ["O", 0.1986, 0.9632, 0.4173], ["O", 0.8117, 0.574, 0.2541], ["Zr", 0.3473, 0.1232, 0.349], ["O", 0.9569, 0.3049, 0.7631], ["O", 0.5345, 0.8217, 0.367], ["O", 0.9857, 0.0071, 0.3903], ["O", 0.667, 0.5692, 0.591], ["Zr", 0.9986, 0.8942, 0.452], ["O", 0.4037, 0.556, 0.7737], ["O", 0.4479, 0.0695, 0.6321], ["O", 0.0597, 0.0626, 0.635], ["O", 0.5853, 0.4394, 0.7904], ["O", 0.355, 0.9318, 0.3348], ["O", 0.9496, 0.6927, 0.5971], ["O", 0.5008, 0.1584, 0.5359], ["Zr", 0.7458, 0.8952, 0.778], ["O", 0.0794, 0.728, 0.2778], ["O", 0.1077, 0.3088, 0.5976], ["O", 0.8731, 0.0814, 0.5836], ["Zr", 0.0773, 0.1388, 0.5585], ["O", 0.17, 0.0116, 0.3145], ["Zr", 0.9758, 0.9801, 0.3027], ["O", 0.5698, 0.9726, 0.5652], ["Zr", 0.9405, 0.7206, 0.739], ["O", 0.3712, 0.4721, 0.4339], ["O", 0.3352, 0.8813, 0.5064], ["Si", 0.3854, 0.341, 0.4222], ["O", 0.9748, 0.1557, 0.2947], ["Zr", 0.7409, 0.0184, 0.5106], ["Si", 0.852, 0.1876, 0.2908], ["O", 0.8012, 0.8085, 0.6155], ["O", 0.0393, 0.7885, 0.814], ["O", 0.2224, 0.4926, 0.6962], ["Si", 0.1566, 0.9371, 0.8413], ["O", 0.0992, 0.893, 0.7097], ["O", 0.434, 0.4859, 0.6774], ["O", 0.8514, 0.9473, 0.854], ["O", 0.4721, 0.679, 0.6101], ["Zr", 0.0526, 0.4954, 0.7393], ["O", 0.1626, 0.0545, 0.8033], ["O", 0.7125, 0.6356, 0.8887], ["O", 0.9752, 0.4367, 0.6598], ["O", 0.9457, 0.4567, 0.562], ["Zr", 0.2941, 0.4775, 0.6153], ["O", 0.2445, 0.2263, 0.3938], ["O", 0.9901, 0.2974, 0.3904], ["Si", 0.6897, 0.7116, 0.4852], ["O", 0.598, 0.581, 0.3185], ["O", 0.1582, 0.3219, 0.4891], ["Si", 0.4248, 0.2006, 0.6492], ["O", 0.8935, 0.5315, 0.7582], ["Si", 0.5594, 0.1052, 0.5833], ["O", 0.9191, 0.77, 0.3308], ["O", 0.7366, 0.0605, 0.7755], ["Si", 0.324, 0.4513, 0.7268], ["O", 0.9112, 0.4473, 0.4566], ["O", 0.3117, 0.1053, 0.6928], ["O", 0.3727, 0.8446, 0.7351], ["O", 0.6393, 0.8082, 0.5125], ["O", 0.4587, 0.0915, 0.4122], ["Zr", 0.1413, 0.0915, 0.7291], ["O", 0.755, 0.6146, 0.698], ["Zr", 0.338, 0.0446, 0.4805], ["O", 0.4016, 0.2729, 0.477], ["O", 0.9333, 0.9971, 0.7324], ["Zr", 0.9455, 0.4476, 0.3803], ["Zr", 0.1141, 0.7922, 0.3589], ["O", 0.9267, 0.3586, 0.2925], ["O", 0.8411, 0.1528, 0.6797], ["O", 0.1096, 0.6191, 0.369], ["Zr", 0.568, 0.0056, 0.3773], ["Zr", 0.6229, 0.4221, 0.3168], ["Zr", 0.3794, 0.7659, 0.5528], ["O", 0.8012, 0.7428, 0.7909], ["O", 0.8372, 0.753, 0.5176], ["O", 0.3842, 0.7954, 0.8683], ["Si", 0.3014, 0.4727, 0.4909], ["O", 0.1486, 0.0288, 0.5129], ["Zr", 0.0672, 0.6147, 0.6161], ["Zr", 0.8847, 0.7864, 0.8663], ["O", 0.7115, 0.4016, 0.5223], ["Zr", 0.2735, 0.8918, 0.6838], ["O", 0.5768, 0.7632, 0.8158], ["Zr", 0.5637, 0.5716, 0.834], ["O", 0.7722, 0.8966, 0.3063], ["O", 0.8204, 0.2321, 0.5212], ["O", 0.4116, 0.478, 0.8805], ["O", 0.7566, 0.7771, 0.4279], ["O", 0.37, 0.4487, 0.5448], ["O", 0.6824, 0.8326, 0.6988], ["O", 0.4842, 0.2311, 0.2941], ["O", 0.242, 0.2927, 0.7369], ["Zr", 0.8947, 0.2777, 0.6071], ["O", 0.6984, 0.2184, 0.6095], ["O", 0.2594, 0.8056, 0.6127], ["Zr", 0.535, 0.3852, 0.538], ["O", 0.4942, 0.3488, 0.3809], ["Si", 0.8097, 0.1959, 0.7398], ["O", 0.5966, 0.552, 0.4877], ["O", 0.9896, 0.7364, 0.4245], ["O", 0.7748, 0.434, 0.354], ["Zr", 0.3763, 0.7266, 0.7943], ["O", 0.7838, 0.1498, 0.2317], ["O", 0.6699, 0.0334, 0.4437], ["Si", 0.8196, 0.6986, 0.5794], ["Zr", 0.6131, 0.6608, 0.6547], ["Si", 0.8412, 0.3852, 0.5117], ["O", 0.0981, 0.6828, 0.6948], ["O", 0.0703, 0.9186, 0.8953], ["O", 0.7138, 0.2598, 0.7364], ["O", 0.1848, 0.5954, 0.7953], ["O", 0.7304, 0.1315, 0.3342], ["O", 0.9509, 0.8574, 0.2376], ["O", 0.3062, 0.9625, 0.8462], ["Zr", 0.6853, 0.4178, 0.7325], ["Zr", 0.0571, 0.1958, 0.4232], ["O", 0.3815, 0.2613, 0.5994], ["O", 0.5562, 0.3252, 0.6737], ["Zr", 0.8633, 0.9879, 0.6565], ["O", 0.3226, 0.6227, 0.4954], ["O", 0.2157, 0.582, 0.586], ["H", 0.849, 0.5205, 0.2401], ["H", 0.7311, 0.0544, 0.2243], ["H", 0.3448, 0.9005, 0.2983], ["H", 0.0136, 0.4016, 0.275], ["H", 0.366, 0.4191, 0.9101], ["H", 0.9157, 0.0367, 0.8664], ["H", 0.4619, 0.8227, 0.8907], ["H", 0.3316, 0.8996, 0.8629]]}, "definitions": "The barrier for holes is the channel's valence edge less the insulator's, and that for electrons is the insulator's conduction edge less the channel's. By our own rule, the glass's valence edge passes over one filled level for every 20 anions, which in oxides usually puts it 0.2 to 0.7 eV under the highest, and with nitrogen can put it further. Its conduction edge passes over up to as many empty levels that are spread over fewer than ten atoms.", "run_times": ["r²SCAN and HSE06 on the channel in our DFT code, 2 runs (3 to 12 atoms): 24 to 45 s each on 16 vCPUs (AMD EPYC, Intel Xeon).", "melt, quench and vibrations of the glass with PET-MAD, 6 runs (102 atoms): 1,764 to 1,959 s each on 4 vCPUs (AMD EPYC).", "r²SCAN relaxation of the glass in our DFT code, 6 runs (102 atoms): 129 to 312 s each on 16 vCPUs (AMD EPYC, Intel Xeon).", "levels of the glass in our DFT code, once with HSE06 and twice with dielectric-dependent PBE0, 6 runs (102 atoms): 191 to 314 s each on 16 vCPUs (AMD EPYC, Intel Xeon).", "melt and quench of the film with PET-MAD, 16 runs (132 atoms): 923 to 4,598 s each on 4 vCPUs (AMD EPYC, Intel Xeon).", "relaxation of the sheet on the film with PET-MAD and D3, 16 runs (168 atoms): 529 to 908 s each on 4 vCPUs (AMD EPYC).", "r²SCAN+rVV10 relaxation of the stack in our DFT code, 16 runs (168 atoms): 75 to 250 s each on 16 vCPUs (AMD EPYC, Intel Xeon)."]}